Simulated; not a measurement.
{"formula": "Ca2GaRhO6", "space_group": "P2_1/c", "property": "band gap", "method": {"name": "HSE06, without phonons or spin–orbit coupling", "program": "dft", "known_error": "In our one test on a magnet of a 4d or 5d metal HSE06's gap was about 2 eV wider than the measured one, and in 44 magnetic insulators of 3d metals it missed by 0.7 eV on average."}, "notes": ["The least direct gap is taken within one spin.", "Coordinates of k are in the reciprocal axes of the conventional cell.", "The remaining notes are on the crystal's structure and ground state.", "Without a U, r²SCAN can turn an insulating oxide or halide with moments into a metal.", "r²SCAN can give a metal moments that are too large, or that the real one lacks, and can choose the wrong order."], "caution": "Some of these results are doubtful; see the notes after them.", "structure": {"cell": {"a": 5.338, "b": 5.472, "c": 9.277, "beta": 125.03}, "sites": [["Ca", "4e", 0.2607, 0.0526, 0.749], ["Ga", "2a", 0, 0, 0], ["Rh", "2d", 0.5, 0, 0.5], ["O", "4e", 0.1625, 0.0233, 0.2495], ["O", "4e", 0.249, 0.7032, 0.0436], ["O", "4e", 0.3443, 0.2055, 0.0467]], "relaxed_in": "r²SCAN", "starting_structure": "a calculated one from the Alexandria database"}, "values": {"band_gap_eV": 0.65, "gap_type": "indirect", "valence_top_at": "zone-boundary point k = (0.5, 0, 0)", "conduction_bottom_at": "Γ", "least_direct_gap_eV": 0.84, "least_direct_gap_at": "zone-boundary point k = (0.5, 0, 0)"}, "ground_state": {"method": "r²SCAN", "program": "dft", "energy_above_hull_meV_per_atom": 37, "band_gap_eV": 0.0, "magnetic_order": "ferromagnetic", "kind_of_order_is_decided_in_this_method": false}, "notes_on_the_results": {"notes": ["Both edges belong to the minority spin.", "HSE06 can hold up moments and open a false gap in a compound of a 4d or 5d metal that is really a metal, as many ruthenates and molybdates are.", "The structure was relaxed as a metal's, since r²SCAN leaves it no gap.", "The remaining notes are on the crystal's structure and ground state.", "The magnetic order is undecided, since the lowest states are too close to rank with confidence.", "The ground state leaves out spin–orbit coupling, which is strong on Rh, and can change or remove the moments, and with them the order and any gap."]}, "run_times": {"this_property": ["HSE06 single point with band energies, 3 runs (20 atoms, 64 k-points, spin-polarised): from 1.9 min to 2.6 min (both of those: bands at 8 k-points) on 16 vCPUs (AMD EPYC), summing to 6.3 min.", "PBEsol+U single point, 6 runs (20 atoms, 12 k-points, spin-polarised): 8 to 10 s each on 4 vCPUs (AMD EPYC), summing to 55 s.", "PBEsol+U search for the lowest filling of the orbitals (20 atoms, 12 k-points, spin-polarised, light settings): 2.2 min on 4 vCPUs (AMD EPYC).", "Together these used 1.9 vCPU-hours."]}}